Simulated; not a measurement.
{"formula": "Cu2ZrIn", "space_group": "Fm-3m", "property": "surface energy and work function", "of": {"face": "(1 1 1)", "terminations": ["Zr, with Cu at 0.92 Å beneath it as cut", "Cu, with In at 0.92 Å beneath it as cut"]}, "method": {"name": "r²SCAN on a slab", "program": "dft", "known_error": "In our r²SCAN tests, work functions were 0.2 eV too low on average and up to 0.7 (37 faces of 16 crystals), and five elements' mean surface energies within 21% of measurement; compounds' are untested."}, "notes": ["The surface stress is rough: in our test on one face of a metal, it went from 0.8 to 1.9 N/m with the mesh and the thickness.", "The cut breaks 22.6 Cu–Zr (2.77 Å), 17.0 Cu–Cu (3.19 Å), 17.0 Zr–In (3.19 Å) and 11.3 Cu–In (2.77 Å) bonds per nm², for the two new faces together.", "The slab's two sides differ, so its energy and stress are their means, and any pair of numbers is in the order of the terminations.", "The slab is bare and stoichiometric. A learned potential (PET-OMat) chose its cut and starting positions, from which r²SCAN relaxed it, with its middle held. A reconstruction may have been missed, and no other thickness was tried."], "structure": {"cell": {"a": 6.386}, "sites": [["Cu", "8c", 0.25, 0.25, 0.25], ["Zr", "4a", 0, 0, 0], ["In", "4b", 0.5, 0.5, 0.5]], "relaxed_in": "r²SCAN", "starting_structure": "a measured one from the Crystallography Open Database", "slab": {"atoms": 16, "thickness_A": 14.7, "surface_cell": {"a": 4.52, "b": 4.52, "gamma": 120.0}}}, "values": {"mean_surface_energy_J_per_m2": 1.73, "work_function_eV": [3.19, 3.63], "mean_tensile_surface_stress_averaged_over_directions_N_per_m": 1.7, "outer_atoms_move_out_from_slab_middle_A": [{"Zr": -0.23}, {"Cu": -0.26}]}, "ground_state": {"method": "r²SCAN", "program": "dft", "energy_above_hull_meV_per_atom": 0, "magnetic_order": "none"}, "notes_on_the_results": {"notes": ["Another cut of this face gives 1.71 J/m², as the mean of its two sides.", "Another cut of this face gives 1.69 J/m²."]}, "run_times": {"this_property": ["The learned potential PET-OMat, first guess at the structure, which DFT may not use (4 atoms): 9 s on 4 vCPUs (Intel Xeon).", "The learned potential PET-OMat, screening and relaxations of candidate slabs, 3 runs (at most 112 atoms): from 28 s (1 face) to 74 s (8 faces) on 16 vCPUs (AMD EPYC), summing to 2.2 min.", "r²SCAN relaxation in a fixed cell, 6 runs (cell with vacuum): from 18 s (16 atoms, 64 k-points, 4 steps) to 73 s (40 atoms, 32 k-points, 5 steps) on 16 vCPUs (AMD EPYC), summing to 3.3 min.", "r²SCAN single point, 4 runs (cell with vacuum): from 21 s (20 atoms, 144 k-points) to 64 s (40 atoms, 72 k-points) on 16 vCPUs (AMD EPYC), summing to 2.8 min.", "r²SCAN single point, 7 runs: from 31 s (4 atoms, 2,592 k-points) to 1.8 min (8 atoms, 1,512 k-points) on 4 vCPUs (AMD EPYC), summing to 7.0 min.", "Together these used 2.7 vCPU-hours.", "These runs were for 6 cuts of its faces together."]}}